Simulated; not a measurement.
{"material": "Pnma GeSe(100) on Fm-3m CaO(100)", "family": "junctions of semiconductors and insulators", "design": {"substrate": "CaO", "film": "GeSe", "fit": 1}, "method": "One abrupt interface between two stoichiometric slabs in vacuum, at 0 K, with the film strained to the substrate. Indices are on the axes of each space group's standard setting. Each crystal was relaxed beforehand in r²SCAN+rVV10 in VASP. The learned potential PET-MAD ranked its faces and endings, and with D3 chose the arrangement, and but for magnetic metals and some other magnets set the film's thinning and inner displacements and each slab's far face, which DFT holds as they are. r²SCAN+rVV10 in our DFT code (PAW, 480 eV, dipole correction) relaxed up to 6 Å on each side of the interface, and the same atoms of each slab alone, for up to three pairs of endings. The values are those of the pair with the highest work of separation less the cost of its two cuts, which is the potential's. Band edges are those of the unstrained bulk crystals in HSE06, plus any spin–orbit shift from r²SCAN in VASP, lined up by the atoms' potentials in each slab's middle, and followed to the interface along any field there.", "check_against_measurements": {"summary": "The valence offsets were compared with published measurements on 103 pairs, whatever face was measured, and the conduction offsets on 40, many of them derived from measured gaps. They were 0.91 and 0.93 eV off (root mean square). Half of the valence offsets were within 0.38 eV, but 19 missed by over 1 eV, and the worst by 3.9 eV. Sorted afterwards, those with a face that is said to be made neutral by a partly filled plane, or with a warning of a field, did no better than predicting no change, and those with a gap of over 6 eV were about 1.2 eV off. The work and the dipole are unchecked. About a fifth of the library was added after this comparison: most of its magnets, ordered alloys and semimetals, every crystal of over 24 atoms, and those with Pr, Nd or a noble gas.", "properties": {"valence offset": {"bar": "missed, with a mean error in a change of 0.92 eV, against a bar of 0.35 and 1.76 for predicting no change", "least_change_taken_as_resolved": "0.95 eV"}, "conduction offset": {"bar": "missed, with a mean error in a change of 0.70 eV, against a bar of 0.35 and 1.42 for predicting no change", "least_change_taken_as_resolved": "0.95 eV"}}}, "known_limit": "Our DFT code often warns that a k-mesh, which is shifted off Γ, lacks the crystal's symmetry. For 107 bulk crystals with that warning, the HSE06 gaps were within 0.1 eV of VASP's. Its effect on the slabs is untested.", "warnings": ["Nothing tests whether the two crystals would react, or whether this interface could be grown. Other faces, endings or oxygen contents can give very different values."], "caution": "Some of these results are doubtful; see the notes after them.", "substrate": {"formula": "CaO", "space_group": "Fm-3m", "lattice_lengths_A": [4.793, 4.793, 4.793], "face": "(100)", "cells_in_the_ending": 1, "outer_planes_before_relaxing": "CaO, CaO at 2.4 Å", "hse06_gap_eV": 5.31, "r2scan_rvv10_gap_without_spin_orbit_coupling_eV": 4.16, "spin_orbit_coupling_included": false, "bare_ionisation_energy_eV": 5.2, "bare_electron_affinity_eV": -0.12}, "film": {"formula": "GeSe", "space_group": "Pnma", "lattice_lengths_A": [10.904, 3.785, 4.571], "face": "(100)", "cells_in_the_ending": 1, "outer_planes_before_relaxing": "GeSe, GeSe at 2.6 Å", "note": "The lattice lengths are the unstrained crystal's, and the bare levels the strained film's.", "hse06_gap_eV": 1.33, "r2scan_rvv10_gap_without_spin_orbit_coupling_eV": 1.04, "spin_orbit_coupling_included": true, "bare_ionisation_energy_eV": 4.94, "bare_electron_affinity_eV": 3.61}, "fit": "4 cells of GeSe(100) on 6 of CaO(100), with [010] along [01-3], in 68.9 Å² and 176 atoms; the film is strained by +4.0% and −4.3% in the plane and +0.1% along its normal", "values": {"valence_offset_eV": 2.0, "conduction_offset_eV": -1.98, "work_of_separation_J_per_m2": 0.55, "shortest_distance_across_A": 1.9, "interface_dipole_eV": 1.74, "alignment": "straddling (type I), with the lower conduction edge in GeSe and the higher valence edge in GeSe"}, "standard_errors": {}, "definitions": {"valence_offset_eV": "The film's valence edge less the substrate's.", "conduction_offset_eV": "The film's conduction edge less the substrate's.", "work_of_separation_J_per_m2": "The energy to part the interface into two relaxed slabs, with the film still strained.", "shortest_distance_across_A": "The shortest distance between an atom of the substrate and one of the film.", "interface_dipole_eV": "How far joining raises the film's levels against the substrate's, from where a common vacuum level puts them."}, "search": ["the learned potential PET-MAD, with D3's dispersion, relaxed 32 placings, and has a work of separation of 0.56 J/m² for this one", "CaO ends, before relaxing and in one cell of its face, in CaO, CaO at 2.4 Å", "GeSe ends, before relaxing and in one cell of its face, in GeSe, GeSe at 2.6 Å"], "other_endings": [], "bonding": "shortest distance across 1.90 Å (Ge–O, the film's atom first); contacts within 1.17 times their covalent radii and 0.7 Å of both atoms' shortest: Ge–O 1.5 per nm² at 1.90 Å, Se–Ca 4.4 per nm² at 3.11–3.33 Å, Ge–Ca 4.4 per nm² at 3.14–3.31 Å", "structure": {"cell_A": [[3.389, 6.778, 0.0], [-6.778, 6.778, 0.0], [0.0, 0.0, 57.6]], "symbols": "Ca O Ca O Ca O Ca O Ca O Ca O Ca O Ca O Ca O Ca O Ca O Ca O Ca O Ca O Ca O Ca O Ca O Ca O Ca O Ca O Ca O Ca O Ca O Ca O Ca O Ca O Ca O Ca O Ca O Ca O Ca O Ca O Ca O Ca O Ca O Ca O Ca O Ca O Ca O Ca O Ca O Ca O Ca O Ca O Ca O Ca O Ca O Ca O Ge Se Se Ge Ge Se Se Ge Ge Se Se Ge Ge Se Se Ge Ge Se Se Ge Ge Se Se Ge Ge Se Se Ge Ge Se Se Ge Ge Se Se Ge Ge Se Se Ge Ge Se Se Ge Ge Se Se Ge Ge Se Se Ge Ge Se Se Ge Ge Se Se Ge Ge Se Se Ge Ge Se Se Ge Ge Se Se Ge Ge Se Se Ge Ge Se Se Ge", "substrate_atoms": 96, "positions_from_the_learned_potential_A": [[-1.69, 5.08, 6.58], [-0.0, 10.16, 6.61], [0.0, 10.17, 8.95], [-1.7, 5.08, 8.96], [-1.69, 5.08, 11.34], [-3.39, 3.39, 11.34], [-3.39, 3.39, 13.74], [-1.69, 5.08, 13.74], [-1.69, 5.08, 16.13], [-3.39, 3.39, 16.13], [-3.39, 3.39, 18.53], [-1.69, 5.08, 18.53], [-1.69, 5.08, 20.93], [-3.38, 3.39, 20.91], [-3.4, 3.41, 23.35], [-1.7, 5.08, 23.22], [-1.69, 8.47, 6.58], [-3.39, 6.78, 6.61], [-3.39, 6.78, 8.95], [-1.7, 8.47, 8.96], [-1.69, 8.47, 11.34], [-3.39, 6.78, 11.34], [-3.39, 6.78, 13.74], [-1.69, 8.47, 13.74], [-1.69, 8.47, 16.13], [-3.39, 6.78, 16.13], [-3.39, 6.78, 18.53], [-1.69, 8.47, 18.53], [-1.69, 8.48, 20.93], [-3.38, 6.78, 20.9], [-3.38, 6.79, 23.29], [-1.69, 8.49, 23.21], [-1.69, 11.86, 6.58], [-3.39, 10.16, 6.61], [-3.39, 10.17, 8.95], [-1.7, 11.86, 8.96], [-1.69, 11.86, 11.34], [-3.39, 10.17, 11.34], [-3.39, 10.17, 13.74], [-1.69, 11.86, 13.74], [-5.08, 5.08, 16.13], [-3.39, 10.17, 16.13], [-3.39, 10.17, 18.53], [-1.69, 11.86, 18.53], [-5.08, 5.09, 20.93], [-3.39, 10.17, 20.89], [-3.41, 10.17, 23.28], [-5.08, 5.09, 23.23], [-5.08, 8.47, 6.58], [-3.39, 13.55, 6.61], [-3.39, 13.56, 8.95], [-5.08, 8.47, 8.96], [-5.08, 8.47, 11.34], [-6.78, 6.78, 11.34], [-6.78, 6.78, 13.74], [-5.08, 8.47, 13.74], [-5.08, 8.47, 16.13], [-6.78, 6.78, 16.13], [3.39, 6.78, 18.53], [-5.08, 8.47, 18.53], [-5.09, 8.47, 20.92], [3.39, 6.78, 20.91], [-6.76, 6.77, 23.35], [-5.07, 8.47, 23.19], [1.7, 5.08, 6.58], [-0.0, 3.39, 6.61], [0.0, 3.39, 8.95], [1.69, 5.08, 8.96], [1.69, 5.08, 11.34], [0.0, 3.39, 11.34], [0.0, 3.39, 13.74], [1.69, 5.08, 13.74], [1.69, 5.08, 16.13], [0.0, 3.39, 16.13], [0.0, 3.39, 18.53], [1.69, 5.08, 18.53], [1.69, 5.09, 20.93], [-0.0, 3.39, 20.9], [0.02, 3.39, 23.3], [1.68, 5.09, 23.22], [1.7, 8.47, 6.58], [-0.0, 6.78, 6.61], [0.0, 6.78, 8.95], [1.69, 8.47, 8.96], [1.69, 8.47, 11.34], [0.0, 6.78, 11.34], [0.0, 6.78, 13.74], [1.69, 8.47, 13.74], [-1.69, 1.69, 16.13], [0.0, 6.78, 16.13], [0.0, 6.78, 18.53], [1.69, 8.47, 18.53], [1.7, 8.47, 20.95], [0.0, 6.79, 20.91], [-0.02, 6.78, 23.32], [-1.67, 1.69, 23.28], [-3.19, 4.37, 51.02], [-0.8, 5.34, 50.78], [-3.75, 4.49, 48.55], [-4.45, 6.9, 48.31], [-2.03, 3.95, 45.51], [-2.72, 6.36, 45.23], [-2.3, 12.29, 43.01], [-3.3, 6.5, 42.73], [-3.14, 4.43, 40.05], [-0.76, 5.42, 39.77], [-3.72, 4.57, 37.56], [-4.41, 6.97, 37.28], [-2.03, 3.95, 34.6], [-2.72, 6.36, 34.32], [-2.3, 12.29, 32.1], [-3.3, 6.5, 31.82], [-3.16, 4.36, 29.08], [-0.76, 5.37, 28.79], [-3.8, 4.53, 26.57], [-4.55, 6.96, 26.4], [-1.5, 7.76, 51.02], [0.89, 8.72, 50.78], [-2.05, 7.88, 48.55], [-2.76, 10.29, 48.31], [-0.34, 7.34, 45.51], [-1.02, 9.75, 45.23], [-3.99, 8.9, 43.01], [-1.61, 9.88, 42.73], [-1.45, 7.82, 40.05], [0.94, 8.81, 39.77], [-2.03, 7.96, 37.56], [-2.72, 10.36, 37.28], [-0.34, 7.34, 34.6], [-1.02, 9.75, 34.32], [-3.99, 8.9, 32.1], [-1.61, 9.88, 31.82], [-1.49, 7.77, 29.09], [0.91, 8.75, 28.81], [-2.12, 7.89, 26.58], [-2.76, 10.32, 26.38], [2.74, 6.06, 51.02], [-5.04, 7.03, 50.78], [2.18, 6.18, 48.55], [1.48, 8.59, 48.31], [-2.88, 12.43, 45.51], [-0.18, 1.27, 45.23], [0.25, 7.2, 43.01], [-0.76, 1.41, 42.73], [2.79, 6.13, 40.05], [-4.99, 7.12, 39.77], [2.21, 6.27, 37.56], [-1.87, 1.89, 37.28], [-2.88, 12.43, 34.6], [-0.18, 1.27, 34.32], [0.25, 7.2, 32.1], [-0.76, 1.41, 31.82], [2.71, 6.12, 29.03], [-5.05, 7.08, 28.83], [2.2, 6.25, 26.49], [1.4, 8.65, 26.26], [1.05, 2.68, 51.02], [-3.34, 10.42, 50.78], [0.49, 2.79, 48.55], [-0.21, 5.2, 48.31], [-4.57, 9.04, 45.51], [1.52, 4.66, 45.23], [-1.45, 3.81, 43.01], [0.94, 4.8, 42.73], [1.1, 2.74, 40.05], [-3.3, 10.51, 39.77], [0.51, 2.88, 37.56], [-0.18, 5.28, 37.28], [-4.57, 9.04, 34.6], [1.52, 4.66, 34.32], [-1.45, 3.81, 32.1], [0.94, 4.8, 31.82], [1.01, 2.72, 29.04], [-3.36, 10.47, 28.79], [0.42, 2.85, 26.48], [-0.23, 5.29, 26.34]], "relaxed_positions_A": [[-1.69, 5.08, 6.58], [-0.0, 10.16, 6.61], [0.0, 10.17, 8.95], [-1.7, 5.08, 8.96], [-1.69, 5.08, 11.34], [-3.39, 3.39, 11.34], [-3.39, 3.39, 13.74], [-1.69, 5.08, 13.74], [-1.69, 5.08, 16.13], [-3.39, 3.39, 16.13], [-3.39, 3.39, 18.53], [-1.69, 5.08, 18.53], [-1.7, 5.08, 20.92], [-3.36, 3.37, 20.95], [-3.48, 3.49, 23.36], [-1.71, 5.06, 23.21], [-1.69, 8.47, 6.58], [-3.39, 6.78, 6.61], [-3.39, 6.78, 8.95], [-1.7, 8.47, 8.96], [-1.69, 8.47, 11.34], [-3.39, 6.78, 11.34], [-3.39, 6.78, 13.74], [-1.69, 8.47, 13.74], [-1.69, 8.47, 16.13], [-3.39, 6.78, 16.13], [-3.39, 6.78, 18.53], [-1.69, 8.47, 18.53], [-1.69, 8.48, 20.92], [-3.39, 6.77, 20.92], [-3.38, 6.82, 23.3], [-1.67, 8.49, 23.2], [-1.69, 11.86, 6.58], [-3.39, 10.16, 6.61], [-3.39, 10.17, 8.95], [-1.7, 11.86, 8.96], [-1.69, 11.86, 11.34], [-3.39, 10.17, 11.34], [-3.39, 10.17, 13.74], [-1.69, 11.86, 13.74], [-5.08, 5.08, 16.13], [-3.39, 10.17, 16.13], [-3.39, 10.17, 18.53], [-1.69, 11.86, 18.53], [-5.09, 5.09, 20.91], [-3.39, 10.18, 20.91], [-3.41, 10.16, 23.28], [-5.09, 5.09, 23.2], [-5.08, 8.47, 6.58], [-3.39, 13.55, 6.61], [-3.39, 13.56, 8.95], [-5.08, 8.47, 8.96], [-5.08, 8.47, 11.34], [-6.78, 6.78, 11.34], [-6.78, 6.78, 13.74], [-5.08, 8.47, 13.74], [-5.08, 8.47, 16.13], [-6.78, 6.78, 16.13], [3.39, 6.78, 18.53], [-5.08, 8.47, 18.53], [-5.08, 8.47, 20.91], [3.36, 6.8, 20.95], [-6.7, 6.71, 23.39], [-5.08, 8.47, 23.18], [1.7, 5.08, 6.58], [-0.0, 3.39, 6.61], [0.0, 3.39, 8.95], [1.69, 5.08, 8.96], [1.69, 5.08, 11.34], [0.0, 3.39, 11.34], [0.0, 3.39, 13.74], [1.69, 5.08, 13.74], [1.69, 5.08, 16.13], [0.0, 3.39, 16.13], [0.0, 3.39, 18.53], [1.69, 5.08, 18.53], [1.7, 5.1, 20.92], [-0.03, 3.37, 20.94], [0.09, 3.43, 23.31], [1.67, 5.1, 23.2], [1.7, 8.47, 6.58], [-0.0, 6.78, 6.61], [0.0, 6.78, 8.95], [1.69, 8.47, 8.96], [1.69, 8.47, 11.34], [0.0, 6.78, 11.34], [0.0, 6.78, 13.74], [1.69, 8.47, 13.74], [-1.69, 1.69, 16.13], [0.0, 6.78, 16.13], [0.0, 6.78, 18.53], [1.69, 8.47, 18.53], [1.7, 8.47, 20.89], [0.02, 6.8, 20.95], [-0.1, 6.71, 23.33], [-1.63, 1.68, 23.74], [-3.3, 4.36, 50.93], [-0.91, 5.33, 50.7], [-3.86, 4.48, 48.46], [-4.56, 6.89, 48.22], [-2.14, 3.95, 45.43], [-2.83, 6.35, 45.15], [-2.4, 12.28, 42.93], [-3.41, 6.49, 42.65], [-3.25, 4.43, 39.97], [-0.86, 5.42, 39.68], [-3.83, 4.57, 37.47], [-4.52, 6.97, 37.19], [-2.14, 3.95, 34.51], [-2.83, 6.35, 34.23], [-2.4, 12.28, 32.01], [-3.41, 6.49, 31.74], [-3.11, 4.28, 29.04], [-0.7, 5.33, 28.75], [-3.8, 4.47, 26.53], [-4.54, 6.89, 26.4], [-1.6, 7.75, 50.93], [0.78, 8.72, 50.7], [-2.16, 7.87, 48.46], [-2.86, 10.28, 48.22], [-0.45, 7.34, 45.43], [-1.13, 9.74, 45.15], [-4.1, 8.89, 42.93], [-1.71, 9.88, 42.65], [-1.55, 7.82, 39.97], [0.83, 8.81, 39.68], [-2.14, 7.96, 37.47], [-2.83, 10.36, 37.19], [-0.45, 7.34, 34.51], [-1.13, 9.74, 34.23], [-4.1, 8.89, 32.01], [-1.71, 9.88, 31.74], [-1.43, 7.76, 29.12], [0.88, 8.7, 28.82], [-2.14, 7.82, 26.61], [-2.76, 10.24, 26.36], [2.63, 6.06, 50.93], [-5.15, 7.02, 50.7], [2.07, 6.17, 48.46], [1.37, 8.58, 48.22], [-2.99, 12.42, 45.43], [-0.29, 1.27, 45.15], [0.14, 7.2, 42.93], [-0.87, 1.41, 42.65], [2.68, 6.12, 39.97], [-5.1, 7.11, 39.68], [2.1, 6.26, 37.47], [-1.98, 1.88, 37.19], [-2.99, 12.42, 34.51], [-0.29, 1.27, 34.23], [0.14, 7.2, 32.01], [-0.87, 1.41, 31.74], [2.65, 6.16, 28.9], [-5.1, 7.04, 28.81], [2.27, 6.2, 26.37], [1.52, 8.6, 25.62], [0.94, 2.67, 50.93], [-3.45, 10.41, 50.7], [0.38, 2.79, 48.46], [-0.32, 5.2, 48.22], [-4.68, 9.03, 45.43], [1.41, 4.66, 45.15], [-1.56, 3.81, 42.93], [0.83, 4.79, 42.65], [0.99, 2.73, 39.97], [-3.41, 10.5, 39.68], [0.41, 2.87, 37.47], [-0.28, 5.27, 37.19], [-4.68, 9.03, 34.51], [1.41, 4.66, 34.23], [-1.56, 3.81, 32.01], [0.83, 4.79, 31.74], [0.94, 2.69, 28.9], [-3.43, 10.45, 28.75], [0.51, 2.84, 26.33], [-0.14, 5.28, 26.3]], "largest_force_eV_per_A": 0.032}, "notes_on_the_results": {"warnings": ["The calculated cell of GeSe differs in shape from its measured one by over 5%, so the fit and the strains may not be the real crystal's."]}, "run_times": ["structure search with the learned potential PET-MAD and D3 (176 atoms): 212 s on 16 vCPUs (AMD EPYC).", "r²SCAN+rVV10 potentials and edges of a bulk crystal in our DFT code, 2 runs (2 to 8 atoms): 4 to 7 s each on 16 vCPUs (AMD EPYC).", "HSE06 band edges of a bulk crystal in our DFT code, 2 runs (2 to 8 atoms): 9 to 10 s each on 16 vCPUs (AMD EPYC).", "r²SCAN+rVV10 relaxation of a slab in our DFT code, 3 runs (80 to 176 atoms): 35 to 1,221 s each on 16 vCPUs (AMD EPYC).", "r²SCAN+rVV10 single point of a slab in our DFT code (176 atoms): 378 s on 60 vCPUs (AMD EPYC).", "r²SCAN+rVV10 single point of a slab in our DFT code, 2 runs (80 to 96 atoms): 43 to 331 s each on 16 vCPUs (AMD EPYC)."]}